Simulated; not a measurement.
{"formula": "Tb2RuOsP2O2", "space_group": "P-4m2", "property": "relaxed structure and formation energy", "method": {"name": "r²SCAN", "program": "our DFT code", "known_error": "On compounds of trivalent lanthanides with 4f in the core in our tests, it missed measured volumes by 1.5% and five formation enthalpies by 0.1 eV per atom on average. Its competing phases and elements may have used any of our builds. Put on one zero, their energies agreed within 0.13 meV per atom in nine of ten, but about one magnetic run in fifty ended in another state."}, "notes": ["A learned potential took the relaxation's first steps, and DFT finished it. No distortion of lower symmetry was looked for, except any that an order of spins or orbitals brings, so the crystal may be unstable against one.", "The values with spin–orbit coupling rest on a further run, with no atom moved. All the others leave it out. The coupling's change in the states at the Fermi level is from a coarse mesh of k-points, which in our tests left it up to 0.06 per eV per atom off.", "The hull is built from a list of measured and predicted phases of these elements, in the same method. Most of those were relaxed by a learned potential and then loosely by DFT, which in a few left the potential's cell as it was.", "The states at the Fermi level are averaged over about 0.1 eV.", "A label such as O1 counts that element's sites, in the structure's order.", "Our list of phases has no other structure of this formula, so none was compared.", "Tb is calculated as trivalent, with its 4f electrons held in the core, so their moment and levels are left out. Its PAW file is pslibrary's, regenerated with an added f projector that was set by agreement with VASP.", "Holding 4f in the core leaves false steps in formation energy from one lanthanide to the next. In our tests against measurement, and relative to La₂O₃, the sesquioxides in plain r²SCAN are bound too weakly by 0.4 eV for each Pr, 0.25 for Nd and 0.1 for Sm, and too strongly by up to 0.1 for Tb to Er and 0.2 for Tm. Gd's and Lu's, with 4f in the valence, are 0.15 and 0.2 too weak on that scale. The steps are smaller in alloys. The energy above the hull mostly cancels these steps. A frozen 4f shell overstates the lanthanides' contraction.", "Its values with spin–orbit coupling are our DFT code's without it, plus the changes that VASP finds in r²SCAN, since our DFT code can't add it with our PAW files that hold 4f electrons in the core."], "values": {"formation_energy_eV_per_atom": -2.176, "energy_above_hull_meV_per_atom": 0, "band_gap_eV": 0.0, "states_at_fermi_level_per_eV_per_atom": 0.22, "unenhanced_sommerfeld_coefficient_mJ_per_K2_per_mol_of_atoms": 0.52, "density_g_per_cm3": 9.29, "volume_Å3_per_atom": 15.72, "magnetic_order_without_4f_moments": "none", "formation_energy_with_spin_orbit_eV_per_atom": -2.169, "band_gap_with_spin_orbit_eV": 0.0, "states_at_fermi_level_with_spin_orbit_per_eV_per_atom": 0.19, "dimensions_of_bonding": 3, "is_polar": false, "nearest_neighbours_Å": {"Tb–O": 2.26, "Os–P": 2.32, "Ru–P": 2.32}, "neighbours": {"Tb": "4 O at 2.26 Å and 4 P at 3.29 Å [1 more P at 3.86 Å]", "Ru": "4 P at 2.32 Å and 4 Os at 2.81 Å [RuP₄ tetrahedron, angles 106 to 118°]", "Os": "4 P at 2.32 Å and 4 Ru at 2.81 Å [OsP₄ tetrahedron, angles 106 to 118°]", "P": "2 Ru at 2.32 Å, 2 Os at 2.32 Å and 4 Tb at 3.29 Å", "O1": "4 Tb at 2.26 Å", "O2": "4 Tb at 2.26 Å"}, "shortest_distances_of_other_pairs_Å": {"Tb–Ru": 3.52, "Tb–Os": 3.52, "Tb–Tb": 3.54, "Ru–Ru": 3.97, "Os–Os": 3.97}, "lowest_mixture_of_other_formulas": [{"formula": "TbOsPO", "space_group": "P4/nmm", "share_of_atoms": 0.5, "formation_energy_eV_per_atom": -2.086, "structure_is_by_analogy": true}, {"formula": "TbRuPO", "space_group": "P4/nmm", "share_of_atoms": 0.5, "formation_energy_eV_per_atom": -2.259, "structure_is_by_analogy": true}], "energy_above_that_mixture_meV_per_atom": -4}, "structure": {"cell": {"a": 3.973, "c": 7.965}, "sites": [["Tb", "2g", 0, 0.5, 0.3649], ["Ru", "1a", 0, 0, 0], ["Os", "1b", 0.5, 0.5, 0], ["P", "2g", 0, 0.5, 0.849], ["O", "1c", 0.5, 0.5, 0.5], ["O", "1d", 0, 0, 0.5]], "relaxed_in": "r²SCAN", "before_relaxation": {"source": "a calculated one from the Open Quantum Materials Database", "space_group": "P-4m2", "cell": {"a": 3.986, "c": 7.94}, "sites": [["Tb", "2g", 0, 0.5, 0.3637], ["Ru", "1a", 0, 0, 0], ["Os", "1b", 0.5, 0.5, 0], ["P", "2g", 0, 0.5, 0.8457], ["O", "1c", 0.5, 0.5, 0.5], ["O", "1d", 0, 0, 0.5]]}}, "notes_on_the_results": {"notes": ["Through its 4 P and 4 O, Tb shares faces with 4 Tb, edges with 4 Tb, 2 Ru and 2 Os, and corners with 4 Tb, 4 Ru and 4 Os. Through its 4 P, Ru shares edges with 4 Tb and 4 Os, and corners with 8 Tb and 4 Ru (Ru–P–Ru 118°). Through its 4 P, Os shares edges with 4 Tb and 4 Ru, and corners with 8 Tb and 4 Os (Os–P–Os 118°).", "The formation energy is relative to hcp Tb (taken without spin, though weak 5d moments would lower that metal by about 20 meV per atom in r²SCAN with 4f frozen), hcp Ru, hcp Os, black P (measured enthalpies usually start from red P or else from white P, which lies higher) and O₂ molecules.", "No lower state came from starting with parallel or opposed spins.", "Its electrons could fill whole bands, but these overlap the next by at least 1.02 eV."]}, "run_times": {"relaxation_and_ground_state": ["The learned potential PET-OMat, first guess at the structure, which DFT may not use (8 atoms): 8 s on 4 vCPUs (AMD EPYC).", "Our DFT code, r²SCAN single point, 10 runs: from 14 s (8 atoms, 300 k-points, light settings) to 55 s (16 atoms, 147 k-points, spin-polarised, light settings) on 4 vCPUs (Intel Xeon), summing to 4.6 min.", "Our DFT code, r²SCAN single point, 2 runs (16 atoms, spin-polarised, light settings): 21 s (196 k-points) and 22 s (150 k-points) on 16 vCPUs (Intel Xeon).", "Our DFT code, r²SCAN relaxation (8 atoms, 294 k-points, 5 steps): 25 s on 4 vCPUs (Intel Xeon).", "Our DFT code, r²SCAN relaxation (8 atoms, 810 k-points, 6 steps): 20 s on 16 vCPUs (Intel Xeon).", "Our DFT code, r²SCAN single point with band energies (8 atoms, 384 k-points, bands at 178 k-points): 55 s on 4 vCPUs (Intel Xeon)."]}}